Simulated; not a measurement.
{"formula": "ZnInAsTe", "space_group": "R3m", "property": "point defect", "of": {"defect": "In vacancy"}, "method": {"name": "r²SCAN+rVV10 supercell at one k-point, searched from several starting structures in PBEsol, corrected for its size, and set against HSE06's band edges", "program": "VASP 6.6.1, with our DFT code for the band edges and the permittivity, and pydefect 0.10.1 for the correction", "known_error": "This sort of defect wasn't checked systematically, but donors' levels deeper than 0.1 eV were 0.4 eV from measured ones on average, and anion vacancies' 0.6 eV; formation energies were 0.5 eV off for Schottky and Frenkel pairs, nearly all in halides, and a like calculation of neutral oxygen vacancies was 0.8 eV off."}, "notes": ["Charges from +1 to −3 were calculated, in a supercell of 48 atoms whose images lie 11.4 Å apart. There, at one mean-value k-point, away from Γ, VASP relaxed 19 defect structures with PBEsol, and then, with r²SCAN+rVV10, the best at each charge that the defect held. A relaxation stops, often at its first step in the second functional, once it is predicted to gain under 4 meV more in the first or 8 meV in the second, and that gain is counted. One that runs out of steps may have up to 50 meV left. The size correction (after Kumagai and Oba) uses a static permittivity of 12.9.", "At a charge of −1 or above, the vacancy's holes can bond the anions around it in many ways. So further starting structures brought those anions together, or moved one towards the empty site. The most promising new structures, if any, were also relaxed in r²SCAN+rVV10, and count where it finds them clearly lower. A still lower one isn't ruled out.", "The remaining notes are on the crystal's structure and ground state.", "Without spin–orbit coupling, a narrow gap in r²SCAN+rVV10 of a compound of Sb, Te, Hg or Tl can be too wide as well as too narrow.", "With spin–orbit coupling a gap in r²SCAN+rVV10 is usually too narrow, so it needn't be nearer the real one than the gap without."], "caution": "Some of these results are doubtful; see the notes after them.", "values": {"host_band_gap_eV": 1.01, "stable_charges": [1, -3], "further_charges_may_be_stable": true, "transition_levels": [{"charges": "+1/-3", "above_valence_band_eV": null, "below_conduction_band_eV": null}], "formation_energy_with_fermi_level_at_valence_band_top_eV": {"+1": null, "0": 3.21, "-1": 3.98, "-3": 4.76}, "formation_energy_with_fermi_level_in_mid_gap_eV": null, "growth_for_these_energies": {"favours_the_defect": "most", "chemical_potentials_from_elements_at_0_K_eV": {"In": -0.72}, "in_equilibrium_with": ["the phases into which the crystal would decompose, in its place", "elemental As", "solid InAs from the Materials Project"]}, "opposite_growth": {"chemical_potentials_from_elements_at_0_K_eV": {"In": 0.0}, "in_equilibrium_with": ["the phases into which the crystal would decompose, in its place", "elemental In"], "adds_to_formation_energy_eV": 0.72}}, "structure": {"cell": {"a": 4.303, "c": 21.095}, "sites": [["Zn", "3a", 0, 0, 0], ["In", "3a", 0, 0, 0.4875], ["As", "3a", 0, 0, 0.1149], ["Te", "3a", 0, 0, 0.6227]], "relaxed_in": "r²SCAN+rVV10", "starting_structure": "a calculated one, made by putting other elements into a structure from the Materials Project or the Crystallography Open Database and relaxing it with the learned potential PET-OMat"}, "ground_state": {"method": "r²SCAN+rVV10", "program": "our DFT code", "energy_above_hull_meV_per_atom": 10, "magnetic_order": "none"}, "notes_on_the_results": {"notes": ["Aligned by the mean electrostatic potential, HSE06's valence-band top lies 0.20 eV below r²SCAN+rVV10's, and its conduction-band bottom 0.16 eV above r²SCAN+rVV10's, whose gap is 0.66 eV with the supercell's settings. These values leave out spin–orbit coupling, which narrows the ground state's gap by 0.19 eV. Unless it is said below, a deep level stays put while those edges move, so its depth changes by that edge's shift.", "The level (+1/−3) isn't settled: at a charge of −2, no state was found that holds its hole, but with a calculated band mass of 0.43 free-electron masses that would be bound too tightly for a hydrogen-like model. Whatever that state's energy, the charges −1 and −3 cross 0.39 eV above the valence-band top and 0.62 eV below the conduction-band bottom. The charge of +1 may not be stable at all, since the state at a charge of −2 may lie lower.", "At a charge of −3, its 3 nearest As (at first 2.62 Å away) move about 0.45 Å inwards, and its nearest Te (at first 2.85 Å away) moves about 0.15 Å inwards. At a charge of +1, one As atom nearby moves 2.6 Å, into the empty site, and then has 2 As at 2.50 Å and 1 Te at 2.74 Å.", "These energies put the crystal 10 meV per atom above its competing phases of other formulas, which is within the functional's error, so it is taken as level with them, which narrows the chemical potentials' range or fixes them.", "The following capture's numbers are only for information, and aren't settled, since the energy of one of its two charges isn't. At a charge of 0 the defect can capture a hole from the valence-band top, which frees 0.57 eV. The atoms then move, by 3.5 amu^½ Å in mass-weighted distance, and give 0.14 eV to phonons, so the emission peaks at 0.43 eV. Of that relaxation, 0.03 eV is the correction for the cell's size, mostly for the ions' polarisation beyond it. The motion and its forces are only those within the cell. By the forces that set off that motion, the phonons' mean energy is 14 meV, and so the Huang–Rhys factor is 10. That makes the band 0.10 eV wide at half its height in the cold, and 0.20 eV at 300 K. The two states' parabolas cross 0.34 eV up, which is the classical barrier to capture without light. Any error in HSE06's gap passes into these energies. This capture is at the level (+1/0), 0.57 eV above the valence-band top and 0.44 eV below the conduction-band bottom. That isn't among the levels above, since the state at a charge of 0 misses being stable by 0.04 eV where it comes nearest. In that state, with one unpaired electron and 49% of the atoms' spin on three In, one As atom nearby moves 2.5 Å, into the empty site, and then has 2 As at 2.52 Å and 1 Te at 2.76 Å.", "These further numbers aren't settled. By r²SCAN+rVV10's own states, at +1, 0, −1 and −3, (+1/−3) lies 0.48 eV below the conduction-band bottom. With a calculated band mass of 0.43 free-electron masses, a hydrogen-like model would bind the hole at a charge of −2 by roughly 0.31 eV, though it doesn't hold for so tight an orbit.", "A charge of −2 may be stable too, since there is only a bound on its energy.", "These numbers aren't settled, and are only for information. With the Fermi level at the valence-band top, the formation energy came out at 2.64 eV at a charge of +1. Counted from the valence-band top, the runs put the level (+1/−3) at 0.53 eV. In mid-gap the formation energy came out at 3.15 eV.", "The energy at a charge of +1 and the levels beside it aren't settled, since they turn on whether one of its orbitals shifts with a band edge from r²SCAN to HSE06. The size correction reaches 1.8 eV, so the energy at a charge of −3 is less sure. At a charge of +1 it has in effect become As on In's site beside a vacancy of As. No barrier to that change was calculated, so a plain vacancy may persist, with other levels. Only the nearest neighbours are listed, so longer bonds may be left out."]}, "run_times": {"this_property": ["Our DFT code, r²SCAN single point, 2 runs (4 atoms): 5 s (108 k-points) and 6 s (392 k-points) on 4 vCPUs.", "Our DFT code, r²SCAN single point with band energies, 5 runs (4 atoms, 196 k-points): from 7 s (bands at 4 k-points) to 19 s (bands at 150 k-points) on 4 vCPUs, summing to 52 s.", "Our DFT code, HSE06 single point with band energies (4 atoms, 196 k-points, bands at 2 k-points): 53 s on 16 vCPUs (AMD EPYC).", "Our DFT code, r²SCAN DFPT Γ-point phonons, permittivity and Born charges with their ground state (4 atoms, 392 k-points, further k-points of its own for the field's response): 73 s on 16 vCPUs (AMD EPYC).", "pydefect, finite-size charge corrections, 22 runs: 2 to 3 s each on 4 vCPUs (AMD EPYC), summing to 47 s.", "Its runs, timed or not, include those on the perfect crystal, and any on an element, but not those behind its hull of competing phases."]}}